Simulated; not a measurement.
{"formula": "K2B12H12", "space_group": "Fm-3", "property": "lattice thermal conductivity", "of": {"temperature_K": 300}, "method": {"name": "the phonons' Boltzmann equation with three-phonon, four-phonon and isotope scattering, and wave-like tunnelling between branches, on forces from r²SCAN", "program": "The DFT code, and phono3py 4.13, with our own scripts for the force constants, the four-phonon rates and the isotopes' scattering", "known_error": "In our test of r²SCAN near 300 K on 44 crystals that are bonded in three dimensions, it lay typically 13% above single crystals' measured values and 50% above polycrystals', and one in ten was off by a factor of 2. None of those was a metal or a magnet, or held hydrogen. Our first tests had four-phonon rates from the quartic constants alone. With this record's method, on r²SCAN's or r²SCAN+rVV10's forces from the DFT code, 68 crystals' conductivities near 300 K lay a median of 12% above their measured values, and missed them by a factor of 1.3 on average. Most of those have no molecular ion."}, "notes": ["The conductivity is a mean over directions, for the perfect lattice as it is at 0 K, whether or not that survives to this temperature.", "The force constants were fitted to the forces in 46 randomly displaced supercells, with Born charges found by perturbation theory with r²SCAN.", "The strongest bonds set the cubic forces' share, which says little of a loosely held atom.", "The carriers' medians are weighted by the heat that each mode carries, and that of the free path needn't be the product of the other two. These medians follow whichever modes still carry the heat, so more scattering can raise them.", "Branches are counted from the lowest at each wavevector.", "The phonons' mesh has 343 wavevectors, and a listed mode's share of the heat is that of all its equivalent wavevectors together. The modes nearest Γ also stand for the longer waves that the mesh misses, so their shares, and those of the lowest frequencies, depend on the mesh. The four-phonon rates are sampled at random, so the lifetime and share of a mode that is scattered mostly that way can be far off.", "Tunnelling between branches is in the conductivity, and is left out of the shares of the heat and of the medians.", "The grains' walls are taken to scatter every phonon.", "Hydrogen's zero-point motion is large, and its effect on the force constants is left out. In our test, r²SCAN gave LiH 1.5 times its measured conductivity, and NaH 3 times a pressed pellet's.", "Wavevectors q are in the reciprocal axes of the conventional cell.", "The remaining notes are on the crystal's structure and ground state.", "The gap in r²SCAN is typically 20 to 30% too narrow, by our tests."], "structure": {"cell": {"a": 10.551}, "sites": [["K", "8c", 0.25, 0.25, 0.25], ["B", "48h", 0, 0.0837, 0.1363], ["H", "48h", 0, 0.1414, 0.2339]], "relaxed_in": "r²SCAN", "starting_structure": "a measured one from the Crystallography Open Database"}, "values": {"conductivity_W_per_m_K": 0.72, "isotopically_pure_conductivity_W_per_m_K": 0.75, "conductivity_in_100_nm_grains_W_per_m_K": 0.67, "frequency_below_which_heat_is_carried_in_100_nm_grains_cm-1": {"50%": 50, "90%": 97}, "percent_of_heat_by_the_lowest_three_branches_in_100_nm_grains": 82, "lattice_thermal_diffusivity_mm2_per_s": 0.52, "isochoric_heat_capacity_MJ_per_m3_K": 1.4, "heat_carriers": {"median_free_path_nm": 5.5, "median_speed_km_per_s": 2.2, "median_lifetime_ps": 2.0, "percent_of_heat_capacity_that_carries_half_the_heat": 1.5}, "frequency_below_which_heat_is_carried_cm-1": {"50%": 48, "90%": 95}, "percent_of_heat_by_frequency_cm-1": {"0 to 20": 11, "20 to 40": 28, "40 to 60": 25, "60 to 80": 19, "80 to 100": 9, "100 to 120": 5, "over 120": 3}, "percent_of_heat_by_branch": {"1": 22, "2": 25, "3": 36, "4": 2, "5": 3, "6": 3, "7 to 78": 9}, "modes_that_carry_the_most_heat": [{"branch": 3, "at": "q = (1/7, 1/7, 1/7)", "equivalent_wavevectors": 8, "frequency_cm-1": 32, "speed_km_per_s": 4.1, "lifetime_ps": 4.9, "percent_of_heat": 8.3}, {"branch": 3, "at": "q = (2/7, 0, 0)", "equivalent_wavevectors": 6, "frequency_cm-1": 38, "speed_km_per_s": 4.1, "lifetime_ps": 5.8, "percent_of_heat": 7.0}, {"branch": 3, "at": "q = (3/7, 1/7, 1/7)", "equivalent_wavevectors": 24, "frequency_cm-1": 61, "speed_km_per_s": 3.6, "lifetime_ps": 2.0, "percent_of_heat": 5.7}, {"branch": 3, "at": "q = (2/7, 2/7, 0)", "equivalent_wavevectors": 12, "frequency_cm-1": 52, "speed_km_per_s": 3.7, "lifetime_ps": 3.0, "percent_of_heat": 5.0}, {"branch": 2, "at": "q = (1/7, 1/7, 1/7)", "equivalent_wavevectors": 8, "frequency_cm-1": 18, "speed_km_per_s": 2.2, "lifetime_ps": 8.2, "percent_of_heat": 4.2}, {"branch": 1, "at": "q = (1/7, 1/7, 1/7)", "equivalent_wavevectors": 8, "frequency_cm-1": 18, "speed_km_per_s": 2.2, "lifetime_ps": 8.2, "percent_of_heat": 4.2}, {"branch": 2, "at": "q = (3/7, 1/7, 1/7)", "equivalent_wavevectors": 24, "frequency_cm-1": 34, "speed_km_per_s": 2.4, "lifetime_ps": 2.5, "percent_of_heat": 3.2}, {"branch": 2, "at": "q = (2/7, 2/7, 0)", "equivalent_wavevectors": 12, "frequency_cm-1": 30, "speed_km_per_s": 2.3, "lifetime_ps": 4.7, "percent_of_heat": 3.0}], "heat_capacity_weighted_anharmonic_linewidth_percent_of_frequency": 2.7, "that_linewidth_without_four_phonon_scattering_percent": 1.3, "cubic_forces_at_classical_thermal_displacements_percent_of_harmonic": 16, "four_phonon_percent_of_heat_carrying_phonons_scattering": 28, "tunnelling_percent_of_conductivity": 18}, "ground_state": {"method": "r²SCAN", "program": "dft", "energy_above_hull_meV_per_atom": 0, "magnetic_order": "none"}, "notes_on_the_results": {"notes": ["The isotopes' scattering is by Tamura's formula, with each atom's density of modes from our own sum over 12,820 wavevectors, in place of phono3py's widths.", "The four-phonon rates are our own sum of the golden rule. Beside the quartic constants, their amplitude has the cubic ones in second order, which cancel much of the quartic term where stiff bonds swing. Here four-phonon scattering still gives much of the mean linewidth. Small errors in the fitted constants can spoil that cancellation, so the linewidth may be too high, and the conductivity too low.", "Resonances, which the three-phonon rates already count, are subtracted from the four-phonon ones, and a rate that then falls below zero is set to zero.", "The tunnelling is calculated without the isotopes' widths, since Tamura's formula overstates those in this crystal's very narrow bands.", "The conductivity may not be converged, since the mesh of phonons has only 343 wavevectors.", "The conductivity would be 55% higher without four-phonon scattering, and 3% lower in the relaxation-time approximation.", "Our own correction for the longest sound waves, which phono3py's mesh samples poorly, gives 12% of the conductivity.", "Tunnelling isn't calculated again for the mean values without four-phonon scattering, with one isotope of each element and in grains, but is held at 0.13 W/(m K).", "By the fitted force constants, the lowest optical mode at Γ is 93 cm⁻¹, with 100% of its kinetic energy on K; and the lowest mode of the waves that double the cell, at L, is 52 cm⁻¹, moving the atoms mostly across the wavevector, with 58% of its kinetic energy on B and 36% on K.", "A separate calculation of its harmonic spectrum, by frozen waves, found no imaginary mode at its own wavevectors."]}, "run_times": {"this_property": ["Drawing of randomly displaced supercells: 2 s on 4 vCPUs (AMD EPYC).", "r²SCAN single point, 50 runs: from 9 s (78 atoms, 9 k-points) to 26 s (130 atoms, 12 k-points) on 16 vCPUs (AMD EPYC), summing to 11 min.", "r²SCAN DFPT permittivity and Born charges with their ground state (26 atoms, 3×3×3 k-mesh, further k-points of its own for the field's response): 7 s on 16 vCPUs (AMD EPYC).", "phono3py and our own script, phonon Boltzmann transport with three-phonon scattering and randomly sampled four-phonon processes, after a fit of force constants to given forces (26 atoms, 343 three-phonon q-points): 25 min on 16 vCPUs (AMD EPYC).", "Together these used 9.7 vCPU-hours."]}}